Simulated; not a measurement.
{"series": "dmbd* → CH3C(CH2)C(CH2)CH2* + H* (dmbd is 2,3-dimethylbutadiene, C6H10), on the clean faces of conductors", "what_changes": "the face", "about": "These values are gathered from the members' own records, and the series may have further members that aren't given here. A pair of members is compared in the methods that have both. The methods disagree on it if two put it in opposite orders, each by more than any stated margin, and it's otherwise too close to tell if one is within that margin. Signs are counted likewise. A percentage is null where the mean size is within the margin. Agreement between methods doesn't show that they're right.", "quantities": [{"quantity": "the reaction's energy, in eV", "methods_and_checks": ["Plane-wave PAW DFT. rev-vdW-DF2 made the structures and vibrations, from starts that learned potentials proposed, and r²SCAN+rVV10, optB88-vdW and RPBE are single points on those structures. optB88-vdW is close kin to rev-vdW-DF2, so their agreement shows little, and RPBE has no dispersion, so it binds large fragments too weakly. A star marks what is adsorbed. Each fragment is alone in its cell on a clean face, where a film that grows is crowded and rough. Energies are electronic, with no zero-point energy unless they say so. Against 9 binding energies of H, O and small molecules on Ru, Rh and Ir, derived from measurements, the mean absolute error was 0.33 eV (29% of the mean size) in rev-vdW-DF2, 0.49 (43%) in r²SCAN+rVV10, 0.33 (29%) in optB88-vdW and 0.29 (25%) in RPBE. In rev-vdW-DF2, all of them were too strong. RPBE's error is mostly that of NH₃ and two alkanes, which it binds too weakly or not at all. In rev-vdW-DF2, 7 differences between them of over 0.2 eV (0.61 on average) were 25% off, and 100% had the right sign. So rev-vdW-DF2 missed our pass mark (0.2 eV and 25%, with differences under 50% off and 85% right in sign). Trends between faces are barely tested. No measured case had a halogen, a precursor or a large ligand, or was on Mo or a compound."], "members": [{"member": "CsCl-type RuSi(110)", "rev-vdW-DF2": 0.6, "r²SCAN+rVV10": 0.63, "optB88-vdW": 0.6, "RPBE": 0.74}, {"member": "Ru(10-15)", "rev-vdW-DF2": -0.21, "r²SCAN+rVV10": -0.3, "optB88-vdW": -0.1, "RPBE": 0.02}, {"member": "RuAl(100)", "rev-vdW-DF2": 0.31, "r²SCAN+rVV10": 0.53, "optB88-vdW": 0.23, "RPBE": 0.35}], "agreement": {"margin": 0.05, "all methods but RPBE": {"on_each_member's_sign": {"agree": 3, "disagree": 0}, "on_each_pair's_order": {"agree": 3, "disagree": 0}}, "all methods": {"on_each_member's_sign": {"agree": 2, "disagree": 0, "too_close_to_tell": 1}, "on_each_pair's_order": {"agree": 3, "disagree": 0}}, "r²SCAN+rVV10 against rev-vdW-DF2": {"on_each_member's_sign": {"agree": 3, "disagree": 0}, "on_each_pair's_order": {"agree": 3, "disagree": 0}, "mean_difference": 0.0533, "mean_absolute_difference_as_percent_of_the_mean_size": 30.4, "mean_absolute_difference_in_changes_between_members_as_percent_of_their_mean_size": 38.3}, "optB88-vdW against rev-vdW-DF2": {"on_each_member's_sign": {"agree": 3, "disagree": 0}, "on_each_pair's_order": {"agree": 3, "disagree": 0}, "mean_difference": 0.01, "mean_absolute_difference_as_percent_of_the_mean_size": 17.0, "mean_absolute_difference_in_changes_between_members_as_percent_of_their_mean_size": 23.5}, "RPBE against rev-vdW-DF2": {"on_each_member's_sign": {"agree": 2, "disagree": 0, "too_close_to_tell": 1}, "on_each_pair's_order": {"agree": 3, "disagree": 0}, "mean_difference": 0.137, "mean_absolute_difference_as_percent_of_the_mean_size": 36.6, "mean_absolute_difference_in_changes_between_members_as_percent_of_their_mean_size": 23.5}}}, {"quantity": "the barrier, as the rise from the reactants to the highest of them, the top and the products, in eV", "methods_and_checks": ["Plane-wave PAW DFT. rev-vdW-DF2 made the structures and vibrations, from starts that learned potentials proposed, and r²SCAN+rVV10, optB88-vdW and RPBE are single points on those structures. optB88-vdW is close kin to rev-vdW-DF2, so their agreement shows little, and RPBE has no dispersion, so it binds large fragments too weakly. A star marks what is adsorbed. Each fragment is alone in its cell on a clean face, where a film that grows is crowded and rough. Energies are electronic, with no zero-point energy unless they say so. Against 15 barriers of small molecules on Ru, Rh, Ir and NiAl, derived from measurements (three are those of functionals that match molecular beams, one of them RPBE), the mean absolute error was 0.41 eV (46% of the mean size) in rev-vdW-DF2, 0.50 (55%) in r²SCAN+rVV10, 0.35 (39%) in optB88-vdW and 0.16 (18%) in RPBE. On average rev-vdW-DF2 put the 7 from the gas 0.56 eV (77%) too low, the 5 splittings on the surface 0.29 eV (31%) too low and the 3 recombinations 0.28 eV (22%) too high. In rev-vdW-DF2, 29 differences between them of over 0.2 eV (0.87 on average) were 58% off, and 86% had the right sign. So rev-vdW-DF2 missed our pass mark (0.2 eV and 25%, with differences under 50% off and 85% right in sign). RPBE met it. Trends between faces are barely tested. No measured case had a halogen, a precursor or a large ligand, or was on Mo or a silicide."], "members": [{"member": "CsCl-type RuSi(110)", "rev-vdW-DF2": 0.89, "r²SCAN+rVV10": 0.95, "optB88-vdW": 0.88, "RPBE": 0.92}, {"member": "Ru(10-15)", "rev-vdW-DF2": 0.55, "r²SCAN+rVV10": 0.54, "optB88-vdW": 0.65, "RPBE": 0.72}, {"member": "RuAl(100)", "rev-vdW-DF2": 1.35, "r²SCAN+rVV10": 1.42, "optB88-vdW": 1.42, "RPBE": 1.53}], "agreement": {"margin": 0.05, "all methods but RPBE": {"on_each_member's_sign": {"agree": 3, "disagree": 0}, "on_each_pair's_order": {"agree": 3, "disagree": 0}}, "all methods": {"on_each_member's_sign": {"agree": 3, "disagree": 0}, "on_each_pair's_order": {"agree": 3, "disagree": 0}}, "r²SCAN+rVV10 against rev-vdW-DF2": {"on_each_member's_sign": {"agree": 3, "disagree": 0}, "on_each_pair's_order": {"agree": 3, "disagree": 0}, "mean_difference": 0.04, "mean_absolute_difference_as_percent_of_the_mean_size": 5.0, "mean_absolute_difference_in_changes_between_members_as_percent_of_their_mean_size": 10.0}, "optB88-vdW against rev-vdW-DF2": {"on_each_member's_sign": {"agree": 3, "disagree": 0}, "on_each_pair's_order": {"agree": 3, "disagree": 0}, "mean_difference": 0.0533, "mean_absolute_difference_as_percent_of_the_mean_size": 6.5, "mean_absolute_difference_in_changes_between_members_as_percent_of_their_mean_size": 13.7}, "RPBE against rev-vdW-DF2": {"on_each_member's_sign": {"agree": 3, "disagree": 0}, "on_each_pair's_order": {"agree": 3, "disagree": 0}, "mean_difference": 0.127, "mean_absolute_difference_as_percent_of_the_mean_size": 13.6, "mean_absolute_difference_in_changes_between_members_as_percent_of_their_mean_size": 18.7}}}]}